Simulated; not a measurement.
{"material": "amorphous SiO₂/largely crystalline HfO₂ with an oxide layer of 75% Be and 25% Th", "family": "dipole layers between amorphous silica and largely crystalline hafnia", "design": {"dopant": "Be", "codopant": "Th", "share": 25}, "added_cations_1e14_per_cm2": {"Be": 5.44, "Th": 1.81}, "method": "Learned potentials made this structure. NEP89 quenched the two films, and PET-MAD relaxed them, and then, with every mass set to 25 u, melted the middle of the stack at 5000 K, held it at 3200 K for 4.5 ps, cooled it to 1400 K in 9 ps and then to 100 K, and relaxed it. r²SCAN at 500 eV (PAW, Γ point, dipole correction) then relaxed it for up to 12 steps, towards 0.12 eV/Å. Atoms tagged 0 stayed where the potentials put them, and those tagged 2 moved as one body. The undoped stacks' and crystalline oxides' values were calculated beforehand in the DFT code, with the same PAW files. A threshold shift is the vacuum step of a blank, which is the same stack with a layer of HfO₂, less this stack's.", "check_against_measurements": "This method missed its check: for six elements, differences between mean shifts were 0.32 V off, where 0.25 was allowed and predicting no change gives 0.44. That supports a large change's direction, and not its size. The other quantities are unchecked. No measured shift was compared for Be. No measured shift was compared for Th.", "limits": "There is no silicon channel, gate metal or fixed charge, and the layer was put at the interface by hand. The potentials have no explicit long-range electrostatics. PET-MAD's energies favour large dipoles more than r²SCAN's do, so it probably exaggerates differences between layers. The slab's free faces can set its gap. The melt's height is fixed by an assumed volume for each oxide, which the added thickness mostly repeats.", "note": "This is one small glass. Its step scatters from glass to glass by 0.6 to 1.2 V, depending on the layer, so only the mean of many is a prediction. A state's shares are as the DFT code divides it among the atoms, and another division would give other shares.", "zero_of_the_shifts": "The blank only adds HfO₂ to HfO₂, which should shift nothing, yet its vacuum step lies 0.26 ± 0.05 V from that of the stack with no layer, for an unknown cause. So the zero of these shifts is unsure by about that much, and those from the blank were mostly more negative than the measured ones. This layer's mean shift is negative from the blank and positive from the stack with no layer, so the calculation doesn't show which way it moves a threshold.", "threshold_shift_of_all_cells_V": {"mean": -0.109, "standard_error": 0.065, "cells": 127, "mean_from_the_stack_with_no_layer": 0.157}, "r2SCAN": {"vacuum_step_hafnia_less_silica_eV": 0.283, "slab_gap_eV": 4.262, "highest_filled_state_shares": {"Si": 0.0, "O": 0.95, "Hf": 0.04, "Be": 0.01, "Th": 0.0}, "lowest_empty_state_shares": {"Si": 0.0, "O": 0.46, "Hf": 0.54, "Be": 0.0, "Th": 0.0}, "threshold_shift_V": -0.679, "largest_force_left_eV_per_angstrom": 0.099, "dopants": {"Be": {"effective_coordination_number": 3.29, "oxygen_bond_angstrom": 1.585, "share_of_its_oxygens_on_Si": 0.39, "share_of_its_oxygens_on_Hf": 0.72}, "Th": {"effective_coordination_number": 6.4, "oxygen_bond_angstrom": 2.388, "share_of_its_oxygens_on_Si": 0.43, "share_of_its_oxygens_on_Hf": 0.71}}, "Si_O_Si_bridges": 42, "oxygens_on_one_Si": 12, "O_O_bonds": 0}, "structure_from_the_learned_potentials": {"cell_angstrom": [10.5, 10.5, 29.0], "elements": "Si O O Si Si Si Si O O Si Si O Si O O O O O O Si O O Si O O O O Si O Si O Si O O O O O O Si O O O Si O Si O Si Si O Si O Si Si O O Si O O O O O O O Si O Si O O O O O O O O O O Hf O O O O O O Hf Hf O Hf Hf Hf Hf O Hf O O Hf Hf Hf O O O O O O Hf Hf O O O O O O O Hf O O Hf O O O O O Hf O Hf O O O O O O O Hf O Hf O Hf Hf O O O Hf O Hf Hf O Be Be Be O O O Be Th O O Be O Be O O O Th", "tags": "111001111100101010001101100110101000101010111000011100101001101101110101111211211211111112111211211121221121112122111221211122121221121121112211111111111111111111", "positions_angstrom": [[8.964, 0.733, 12.393], [6.888, 3.455, 12.63], [6.8, 9.465, 14.57], [3.596, 3.694, 6.566], [5.059, 10.08, 8.386], [2.998, 6.547, 14.25], [3.3, 6.061, 11.243], [9.811, 9.85, 12.09], [10.049, 1.88, 12.064], [3.075, 9.074, 10.746], [6.963, 6.134, 8.153], [6.933, 4.547, 8.444], [10.311, 9.181, 10.704], [4.485, 0.013, 5.176], [7.522, 5.871, 11.491], [4.47, 0.942, 7.69], [4.085, 9.677, 9.612], [0.477, 1.61, 7.833], [4.698, 9.013, 7.238], [1.615, 8.083, 7.025], [3.135, 5.757, 12.833], [10.176, 5.668, 9.322], [4.222, 6.594, 6.519], [0.789, 4.075, 11.536], [8.371, 3.647, 10.524], [10.227, 4.294, 7.175], [6.672, 10.283, 8.553], [7.395, 8.102, 13.811], [1.572, 6.328, 15.008], [5.058, 1.201, 6.173], [9.227, 4.661, 12.887], [3.952, 9.093, 5.774], [9.993, 10.365, 9.635], [4.401, 7.62, 5.238], [2.312, 8.982, 5.816], [0.42, 6.954, 6.953], [1.904, 6.052, 10.447], [8.428, 6.353, 7.451], [4.344, 3.46, 9.689], [5.656, 6.439, 7.261], [1.438, 8.872, 10.605], [4.059, 3.789, 8.114], [3.468, 1.446, 11.75], [3.488, 2.195, 10.299], [7.329, 3.296, 9.36], [4.502, 2.638, 5.722], [7.608, 0.792, 7.654], [0.862, 3.185, 7.65], [8.03, 2.126, 8.525], [7.767, 7.352, 10.891], [2.967, 10.193, 17.041], [0.857, 4.877, 10.13], [9.959, 5.845, 7.692], [2.048, 3.235, 6.55], [9.288, 7.908, 10.537], [10.395, 0.1, 8.087], [6.967, 7.177, 9.451], [1.39, 3.783, 9.077], [3.802, 5.15, 5.918], [4.844, 1.778, 12.547], [3.202, 10.301, 11.841], [8.996, 0.065, 7.225], [3.746, 7.634, 11.115], [8.008, 4.406, 11.918], [0.916, 9.347, 7.826], [0.75, 2.822, 12.569], [5.876, 2.867, 10.009], [7.217, 8.252, 12.157], [6.688, 1.162, 6.338], [4.19, 4.855, 10.561], [2.917, 7.122, 7.434], [6.436, 6.97, 14.484], [3.378, 0.325, 19.561], [3.419, 7.538, 17.507], [5.335, 9.317, 18.143], [6.862, 0.339, 23.824], [5.977, 5.411, 15.789], [9.217, 6.002, 16.803], [8.792, 6.115, 22.184], [1.198, 3.991, 19.348], [3.472, 8.076, 14.089], [10.056, 4.075, 21.443], [7.696, 0.471, 17.117], [2.442, 5.555, 17.012], [10.173, 9.599, 14.869], [0.831, 4.325, 16.518], [3.028, 1.666, 17.714], [5.278, 7.203, 19.094], [0.289, 2.496, 20.501], [5.389, 5.915, 22.694], [8.98, 7.901, 14.2], [5.706, 2.381, 20.815], [3.643, 8.001, 20.225], [3.702, 9.507, 22.652], [6.961, 10.328, 18.973], [10.426, 5.974, 20.874], [7.728, 7.693, 21.478], [4.184, 2.823, 19.408], [4.048, 10.43, 14.487], [3.951, 5.976, 15.47], [6.774, 4.917, 23.668], [4.911, 1.546, 16.734], [0.494, 7.616, 21.948], [5.622, 9.958, 22.634], [2.72, 9.06, 18.635], [9.326, 7.728, 20.078], [7.536, 2.782, 21.734], [6.547, 1.861, 18.98], [3.305, 3.778, 17.311], [6.134, 6.306, 20.839], [2.114, 2.578, 21.569], [1.109, 1.388, 18.58], [2.866, 0.65, 21.396], [6.187, 7.986, 22.804], [6.634, 1.77, 14.836], [9.894, 7.468, 18.091], [4.046, 5.413, 19.049], [6.507, 0.371, 21.017], [4.748, 4.202, 21.671], [9.92, 8.975, 16.755], [3.635, 6.647, 23.196], [3.034, 4.257, 20.505], [0.556, 3.128, 14.15], [9.728, 0.983, 17.689], [8.67, 9.373, 22.095], [10.014, 0.907, 21.539], [9.0, 10.256, 19.242], [9.026, 2.502, 23.773], [0.837, 8.9, 19.104], [1.962, 5.741, 21.162], [4.582, 1.393, 22.22], [6.895, 2.411, 16.912], [6.01, 6.867, 17.248], [8.304, 1.031, 22.655], [8.92, 2.842, 16.843], [10.278, 9.414, 20.84], [8.428, 4.158, 22.869], [9.248, 5.544, 19.262], [5.961, 4.135, 17.481], [6.832, 8.44, 19.83], [2.585, 7.774, 21.952], [1.58, 9.705, 21.7], [4.337, 1.902, 14.818], [10.005, 4.226, 18.042], [8.806, 0.468, 14.016], [4.564, 4.068, 18.252], [6.364, 2.052, 12.037], [7.345, 0.42, 14.566], [1.044, 6.43, 18.194], [9.381, 2.546, 19.13], [5.161, 3.776, 14.701], [6.666, 3.365, 14.218], [9.886, 5.243, 14.852], [7.5, 1.018, 11.833], [2.52, 2.009, 15.661], [1.028, 2.081, 15.273], [0.133, 0.927, 15.87], [2.881, 9.55, 13.891], [2.225, 2.084, 12.573], [7.555, 4.323, 15.15], [1.38, 9.573, 14.085], [4.835, 8.835, 15.986]]}, "structure_after_r2SCAN": {"cell_angstrom": [10.5, 10.5, 29.0], "elements": "Si O O Si Si Si Si O O Si Si O Si O O O O O O Si O O Si O O O O Si O Si O Si O O O O O O Si O O O Si O Si O Si Si O Si O Si Si O O Si O O O O O O O Si O Si O O O O O O O O O O Hf O O O O O O Hf Hf O Hf Hf Hf Hf O Hf O O Hf Hf Hf O O O O O O Hf Hf O O O O O O O Hf O O Hf O O O O O Hf O Hf O O O O O O O Hf O Hf O Hf Hf O O O Hf O Hf Hf O Be Be Be O O O Be Th O O Be O Be O O O Th", "tags": "111001111100101010001101100110101000101010111000011100101001101101110101111211211211111112111211211121221121112122111221211122121221121121112211111111111111111111", "positions_angstrom": [[9.0, 0.866, 12.346], [6.908, 3.563, 12.585], [6.807, 9.691, 14.469], [3.596, 3.694, 6.566], [5.059, 10.08, 8.386], [3.0, 6.72, 14.188], [3.328, 6.128, 11.203], [9.796, 9.952, 12.074], [10.119, 1.977, 11.992], [3.081, 9.139, 10.76], [6.963, 6.134, 8.153], [6.933, 4.547, 8.444], [10.312, 9.23, 10.726], [4.485, 0.013, 5.176], [7.51, 5.957, 11.494], [4.47, 0.942, 7.69], [4.067, 9.726, 9.599], [0.477, 1.61, 7.833], [4.698, 9.013, 7.238], [1.615, 8.083, 7.025], [3.141, 5.875, 12.797], [10.197, 5.695, 9.316], [4.222, 6.594, 6.519], [0.891, 4.169, 11.532], [8.392, 3.726, 10.492], [10.227, 4.294, 7.175], [6.672, 10.283, 8.553], [7.401, 8.31, 13.751], [1.572, 6.502, 14.934], [5.058, 1.201, 6.173], [9.295, 4.756, 12.814], [3.952, 9.093, 5.774], [9.997, 10.386, 9.628], [4.401, 7.62, 5.238], [2.312, 8.982, 5.816], [0.42, 6.954, 6.953], [1.96, 6.106, 10.353], [8.428, 6.353, 7.451], [4.357, 3.499, 9.694], [5.656, 6.439, 7.261], [1.442, 8.93, 10.641], [4.059, 3.789, 8.114], [3.491, 1.522, 11.755], [3.48, 2.251, 10.293], [7.341, 3.305, 9.364], [4.502, 2.638, 5.722], [7.608, 0.792, 7.654], [0.862, 3.185, 7.65], [8.03, 2.126, 8.525], [7.766, 7.423, 10.873], [3.047, 10.459, 17.02], [0.901, 4.922, 10.106], [9.959, 5.845, 7.692], [2.048, 3.235, 6.55], [9.308, 7.947, 10.549], [10.395, 0.1, 8.087], [6.98, 7.204, 9.425], [1.39, 3.783, 9.077], [3.802, 5.15, 5.918], [4.877, 1.884, 12.514], [3.22, 10.384, 11.831], [8.996, 0.065, 7.225], [3.773, 7.698, 11.073], [8.044, 4.5, 11.889], [0.916, 9.347, 7.826], [0.792, 2.921, 12.561], [5.884, 2.889, 10.006], [7.207, 8.374, 12.09], [6.688, 1.162, 6.338], [4.226, 4.909, 10.541], [2.917, 7.122, 7.434], [6.432, 7.2, 14.442], [3.517, 0.58, 19.524], [3.368, 7.786, 17.398], [5.389, 9.507, 18.102], [7.001, 0.604, 23.778], [5.986, 5.61, 15.72], [9.243, 6.207, 16.775], [8.931, 6.38, 22.138], [1.3, 4.268, 19.316], [3.462, 8.25, 14.007], [10.195, 4.34, 21.397], [7.779, 0.715, 17.083], [2.457, 5.792, 16.962], [10.188, 9.807, 14.853], [0.865, 4.541, 16.474], [3.125, 1.925, 17.714], [5.402, 7.445, 19.069], [0.427, 2.761, 20.471], [5.529, 6.18, 22.648], [8.975, 8.125, 14.148], [5.842, 2.659, 20.775], [3.775, 8.247, 20.166], [3.841, 9.772, 22.606], [7.042, 10.565, 18.923], [10.562, 6.235, 20.818], [7.868, 7.958, 21.432], [4.292, 3.088, 19.357], [4.037, 10.618, 14.467], [3.973, 6.182, 15.403], [6.913, 5.182, 23.622], [4.967, 1.805, 16.693], [0.633, 7.881, 21.902], [5.761, 10.223, 22.588], [2.817, 9.314, 18.588], [9.463, 7.982, 20.058], [7.675, 3.047, 21.688], [6.652, 2.114, 18.928], [3.367, 4.059, 17.287], [6.264, 6.568, 20.794], [2.253, 2.843, 21.523], [1.205, 1.636, 18.596], [3.005, 0.915, 21.35], [6.327, 8.251, 22.758], [6.664, 1.974, 14.784], [9.911, 7.691, 18.064], [4.173, 5.675, 19.022], [6.646, 0.636, 20.971], [4.887, 4.467, 21.625], [9.952, 9.128, 16.693], [3.774, 6.912, 23.15], [3.162, 4.519, 20.476], [0.569, 3.246, 14.126], [9.801, 1.269, 17.7], [8.81, 9.638, 22.049], [10.154, 1.172, 21.493], [9.085, 10.506, 19.198], [9.166, 2.767, 23.727], [0.93, 9.135, 19.031], [2.102, 6.006, 21.116], [4.721, 1.658, 22.174], [6.962, 2.643, 16.869], [6.0, 7.095, 17.166], [8.443, 1.296, 22.609], [8.972, 3.131, 16.815], [10.422, 9.676, 20.8], [8.567, 4.423, 22.823], [9.267, 5.792, 19.271], [6.012, 4.363, 17.408], [6.993, 8.673, 19.743], [2.724, 8.039, 21.906], [1.72, 9.97, 21.654], [4.352, 2.095, 14.788], [10.067, 4.51, 18.041], [8.843, 0.692, 13.976], [4.633, 4.337, 18.212], [6.384, 2.156, 12.009], [7.368, 0.637, 14.487], [1.028, 6.597, 18.181], [9.49, 2.811, 19.112], [5.169, 3.973, 14.622], [6.658, 3.544, 14.165], [9.877, 5.352, 14.844], [7.539, 1.143, 11.768], [2.562, 2.257, 15.671], [1.075, 2.264, 15.275], [0.173, 1.129, 15.878], [2.884, 9.729, 13.863], [2.265, 2.168, 12.596], [7.566, 4.532, 15.05], [1.383, 9.777, 14.049], [4.859, 9.008, 15.93]]}, "run_times": ["melt and quench of 2 cells with the learned potential PET-MAD, 64 runs (162 atoms): 2,350 to 7,315 s each on 4 vCPUs (AMD EPYC, Intel Xeon).", "r²SCAN relaxation, 128 runs (162 atoms): 141 to 1,270 s each on 16 vCPUs (AMD EPYC, Intel Xeon).", "HSE06 single point, 4 runs (162 atoms): 645 to 1,052 s each on 16 vCPUs (AMD EPYC, Intel Xeon)."]}